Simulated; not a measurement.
{"formula": "Ti4GaC2", "space_group": "Cmcm", "property": "optical response and colour of a metal", "method": {"name": "r²SCAN", "program": "dft", "known_error": "In our tests on 21 metals, its reflectance near 633 nm missed the measured one by 4 percentage points in the median, but by 19 to 28 in copper, TiN and AuAl₂, and in an earlier test by 38 in VN."}, "notes": ["The spectrum is that of independent particles, without local fields or spin–orbit coupling. The free electrons' damping isn't calculated, but taken as 0.1 eV. The transitions between bands are smeared by 0.1 eV, and their lifetimes, which would smooth peaks and dips, are left out.", "A reflectance is a flat surface's at normal incidence, and the colour is that of its mirror reflection in daylight. They and ε are means over polarisations. The film is free-standing and has that mean ε, and the sunlight is AM1.5G. The sphere is far smaller than the wavelength, and a value for a range is a mean over photon energy.", "The lowest plasmon is taken as the first energy at which ε₁ rises through zero with an ε₂ under 2, or under 5 if that zero is sharp. The strongest peak of energy loss can lie far higher. Over 8 eV ε₁ often grazes zero, so the plasmon can be many eV wide, and another zero could have counted. Its energy hasn't been tested against measurement."], "structure": {"cell": {"a": 3.151, "b": 10.484, "c": 11.01}, "sites": [["Ti", "4a", 0, 0, 0], ["Ti", "4c", 0, 0.4163, 0.25], ["Ti", "8f", 0, 0.259, 0.6043], ["Ga", "4c", 0, 0.1106, 0.25], ["C", "8f", 0, 0.3652, 0.0593]], "relaxed_in": "r²SCAN", "starting_structure": "a calculated one from the Alexandria database"}, "values": {"unscreened_plasma_energy_of_free_electrons_eV": 3.38, "least_unscreened_plasma_energy_over_polarisations_eV": 2.65, "polarisation_of_plasmon_and_onset": "along a", "lowest_plasmon_eV": 18.85, "interband_onset_eV": null, "reflectance_percent": {"450 nm": 46, "550 nm": 49, "633 nm": 47, "650 nm": 46}, "permittivity_at_633_nm": {"ε1": 7.3, "ε2": 17}, "interband_ε2": {"0.5 eV": 40, "0.75 eV": 30, "1 eV": 22, "1.25 eV": 18, "1.5 eV": 18, "2 eV": 17, "3 eV": 15, "5 eV": 10}, "colour_CIELAB": {"L*": 75, "a*": -3, "b*": 2, "C*": 4}, "sunlight_absorbed_by_an_opaque_piece_percent": 49, "daylight_through_a_10_nm_film_percent": 24, "width_of_hyperbolic_range_eV": 0.0, "absorption_of_a_small_sphere_in_water_um2_per_um3": {"400 to 700 nm": 13, "700 to 1350 nm": 5.9}, "mean_interband_ε2_from_800_to_2500_nm": 25}, "ground_state": {"method": "r²SCAN", "program": "dft", "energy_above_hull_meV_per_atom": 36, "magnetic_order": "none"}, "notes_on_the_results": {"notes": ["The free electrons' plasma energy is 3.38 eV (4.5 along a, 2.6 along b and 2.7 along c). The plasmon is given for light polarised along a, where the crystal conducts best. That polarisation's ε₁ first rises through zero at 1.22 eV, but with an ε₂ of 18 that is too damped to count as a plasmon. The lowest zero that is sharp, or has little loss, is the plasmon at 18.85 eV.", "For light polarised along a, the ε₂ of the transitions between bands is already over 1 at 0.3 eV, the lowest energy that is looked at, so no onset is given. A clear window, in which it stays under 1 just above the plasmon, is looked for only where the plasmon lies under 5 eV.", "At 633 nm, depending on the polarisation, it reflects 49% along a, 44% along b and 47% along c, a contrast of 5 points.", "The absorption of a small sphere of it in water has no strong, clear peak between 0.5 and 5 eV, but rises to 43 μm² per μm³ by 5 eV. The sphere's plasmon needs ε₁ near −3.5 and a small ε₂.", "From 4.05 eV to 4.74 eV, ε₁ is negative for one polarisation and positive for another, and that is the widest of several such stretches. But to count as hyperbolic it has to be larger in size than ε₂ in both, and no such range is 0.05 eV wide. Within that stretch it comes nearest at 4.36 eV, where ε is 1.6 + 13i along a, −1.6 + 11i along b and 2.8 + 8.3i along c."]}, "run_times": {"this_property": ["r²SCAN single point with independent-particle optics (14 atoms, 324 k-points, 98 empty bands): 20 min on 4 vCPUs (AMD EPYC)."]}}